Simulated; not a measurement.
{"formula": "Zr5TiNi6", "space_group": "C2/m", "property": "relaxed structure and formation energy", "method": {"name": "r²SCAN", "program": "dft", "known_error": "On alloys and other crystals with few anions or none in our tests, it missed measured formation enthalpies by 0.05 eV per atom and volumes by 1.5% on average. Its competing phases and elements may have used any of our builds. Put on one zero, their energies agreed within 0.13 meV per atom in nine of ten, but about one magnetic run in fifty ended in another state."}, "notes": ["A learned potential took the relaxation's first steps, and DFT finished it. No distortion of lower symmetry was looked for, except any that an order of spins or orbitals brings, so the crystal may be unstable against one.", "The hull is built from a list of measured and predicted phases of these elements, in the same method. Most of those were relaxed by a learned potential and then loosely by DFT, which in a few left the potential's cell as it was.", "In our tests the cohesive energies of 22 transition metals missed by 0.4 eV per atom on average, and a compound carries its elements' errors in proportion.", "The states at the Fermi level are averaged over about 0.1 eV.", "A label such as Zr1 counts that element's sites, in the structure's order.", "The formation energy is relative to ω-Zr (lower in r²SCAN than its usual form), ω-Ti (lower in r²SCAN than its usual form) and ferromagnetic fcc Ni.", "Our list of phases has no other structure of this formula, so none was compared."], "structure": {"cell": {"a": 14.507, "b": 4.035, "c": 6.726, "beta": 102.1}, "sites": [["Zr", "2a", 0, 0, 0], ["Zr", "4i", 0.3241, 0, 0.9148], ["Zr", "4i", 0.3272, 0, 0.4205], ["Ti", "2c", 0, 0, 0.5], ["Ni", "4i", 0.1328, 0, 0.325], ["Ni", "4i", 0.1352, 0, 0.8004], ["Ni", "4i", 0.499, 0, 0.2785]], "relaxed_in": "r²SCAN", "before_relaxation": {"source": "a calculated one from the Alexandria database", "space_group": "Immm", "cell": {"a": 4.403, "b": 6.607, "c": 13.256}, "sites": [["Zr", "2a", 0, 0, 0], ["Zr", "4i", 0, 0, 0.3228], ["Zr", "4j", 0.5, 0, 0.1561], ["Ti", "2d", 0.5, 0, 0.5], ["Ni", "4h", 0, 0.207, 0.5], ["Ni", "8l", 0, 0.2813, 0.1528]]}}, "values": {"formation_energy_eV_per_atom": -0.403, "energy_above_hull_meV_per_atom": 43, "cohesive_energy_eV_per_atom": 5.49, "band_gap_eV": 0.0, "states_at_fermi_level_per_eV_per_atom": 0.74, "unenhanced_sommerfeld_coefficient_mJ_per_K2_per_mol_of_atoms": 1.75, "density_g_per_cm3": 7.39, "volume_Å3_per_atom": 16.04, "magnetic_order": "none", "dimensions_of_bonding": 3, "is_polar": false, "nearest_neighbours_Å": {"Ti–Ni": 2.46, "Zr–Ni": 2.59}, "neighbours": {"Zr1": "8 Ni (2 at 2.59, 2 at 2.60 and 4 at 2.76 Å) and 4 Zr at 3.21 Å", "Zr2": "7 Ni (5 at 2.69 to 2.76 and 2 at 3.11 to 3.13 Å) and 8 Zr at 3.21 to 3.45 Å", "Zr3": "7 Ni at 2.63 to 2.88 Å, 2 Ti at 3.17 Å and 6 Zr at 3.33 to 3.45 Å", "Ti": "8 Ni (2 at 2.46, 2 at 2.50 and 4 at 2.51 Å) and 4 Zr at 3.17 Å", "Ni1 and Ni2": "1 Ti at 2.46 to 2.50 Å, 6 Zr at 2.59 to 2.76 Å and 2 Ni at 2.77 to 2.78 Å", "Ni3": "2 Ti at 2.51 Å, 6 Zr at 2.76 to 3.13 Å and 5 Ni (2 at 2.77, 2 at 2.78 and 1 at 2.97 Å)"}, "lowest_mixture_of_other_formulas": [{"formula": "ZrNi", "space_group": "Cmcm", "share_of_atoms": 0.833, "formation_energy_eV_per_atom": -0.456, "structure_is_from": "the Materials Project"}, {"formula": "TiNi", "space_group": "Cmcm", "share_of_atoms": 0.167, "formation_energy_eV_per_atom": -0.4, "structure_is_from": "the Materials Project"}], "energy_above_that_mixture_meV_per_atom": 43}, "notes_on_the_results": {"notes": ["The crystal's relaxation began in space group Immm with 12 atoms in the primitive cell, and didn't keep that symmetry.", "No lower state came from starting with parallel or opposed spins."]}, "run_times": {"relaxation_and_ground_state": ["The learned potential PET-OMat, first guess at the structure, which DFT may not use (12 atoms): 9 s on 4 vCPUs (Intel Xeon).", "r²SCAN single point, 19 runs (12 atoms): from 14 s (200 k-points, light settings) to 1.9 min (200 k-points, spin-polarised, light settings) on 4 vCPUs (Intel Xeon), summing to 12 min.", "r²SCAN single point, 30 runs: from 8 s (12 atoms, 240 k-points, spin-polarised, light settings) to 2.9 min (24 atoms, 120 k-points, spin-polarised, light settings) on 16 vCPUs, summing to 25 min.", "r²SCAN relaxation, 17 runs: from 18 s (12 atoms, 192 k-points, 7 steps) to 11 min (24 atoms, 288 k-points, spin-polarised, 14 steps) on 16 vCPUs, summing to 49 min.", "r²SCAN single point, 13 runs: from 44 s (12 atoms, 200 k-points, light settings) to 9.4 min (24 atoms, 96 k-points, spin-polarised, light settings) on 4 vCPUs (Intel Xeon), summing to 41 min.", "r²SCAN relaxation (12 atoms, 225 k-points, 10 steps): 4.8 min on 4 vCPUs (Intel Xeon).", "r²SCAN single point with band energies (12 atoms, 240 k-points, bands at 333 k-points): 1.7 min on 4 vCPUs (Intel Xeon).", "Together these used 24 vCPU-hours."]}}